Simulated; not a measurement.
{"formula": "LuNiC2", "space_group": "Amm2", "property": "sound speeds, the Debye temperature, and rough estimates of the thermal conductivity", "method": {"name": "Christoffel's equation for sound, starting from the crystal as relaxed in PBEsol", "program": "dft", "run_in": "PBEsol", "by_quantity": ["Debye temperature, longitudinal speed of sound, transverse speed of sound: PBEsol, from the elastic constants"], "in_general": "The elastic constants, from strained cells in the ground state's own method, give the speeds and the Debye temperature. Cahill's model gives the conductivity of a glass, and Slack's formula a rough one for the crystal, with no scattering calculated and the anharmonicity guessed from Poisson's ratio. In our test on 51 measured crystals, with r²SCAN's elastic constants, Slack's was typically off by a factor of 2.6, either way. The ground state's own program gives the stresses. Our own scripts fit the elastic constants to them, and apply the published formulas."}, "values": {"longitudinal_sound_speed_of_a_polycrystal_in_km/s": 5.87, "shear_sound_speed_of_a_polycrystal_in_km/s": 3.4, "Debye_mean_of_the_sound_speeds_in_km/s": 3.73, "highest_sound_speed_in_any_direction_in_km/s": 6.92, "lowest_sound_speed_in_any_direction_in_km/s": 3.08, "acoustic_impedance_of_a_polycrystal_in_MRayl": 56.1, "Debye_temperature_from_the_elastic_constants_in_K": 497, "least_lattice_thermal_conductivity_at_300_K_by_Cahill's_model_in_W/(m_K)": 1.19, "lattice_thermal_conductivity_at_300_K_by_Slack's_formula_in_W/(m_K)": null}, "structure": {"cell": {"a": 3.416, "b": 4.455, "c": 5.878}, "sites": [["Lu", "2a", 0, 0, 0], ["Ni", "2b", 0.5, 0, 0.3901], ["C", "4e", 0.5, 0.1546, 0.7006]], "relaxed_in": "PBEsol", "starting_structure": "a calculated one from the Materials Project"}, "notes_on_the_results": {"notes": ["Sound, from the elastic constants by the DFT code's PBEsol: in a polycrystal 5.87 km/s lengthwise and 3.40 in shear, from a bulk modulus of 182 GPa, a shear modulus of 110 GPa and a density of 9.57 g/cm³. Its acoustic impedance is 56.1 MRayl.", "The three waves' speeds in km/s are 4.92, 3.21 and 3.08 along a; 6.84, 3.90 and 3.08 along b; 6.27, 3.90 and 3.21 along c. Over all directions they range from 3.08 to 6.92.", "Debye temperature: 497 K, from a mean speed of 3.73 km/s, which is over the single crystal's directions and weights the slowest waves most.", "Cahill's model gives 1.19 W/(m K) at 300 K for the conductivity that its lattice would have as a glass, which is roughly the least that it could have.", "In PBEsol it is a metal, whose electrons carry and scatter heat, so Slack's estimate is left out."]}, "run_times": {"this_calculation": ["PBEsol relaxation in a fixed cell for the elastic constants, 6 runs (4 atoms, 8,800 k-points): from 84 s (5 steps) to 3.4 min (6 steps) on 16 vCPUs, summing to 13 min."]}}